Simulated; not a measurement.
{"formula": "BaSrH2Cl2", "space_group": "P4mm", "property": "electric field gradients and quadrupole couplings", "method": {"name": "r²SCAN", "program": "dft", "known_error": "In our tests on 74 crystals, 83 quadrupole couplings of various elements lay typically 10% from the measured ones, and within 25% four times in five, though small ones can be far off."}, "notes": ["The gradients are for atoms at rest. Vzz is the tensor's principal value of largest size. A coupling is the size of eQVzz/h, for the isotope's tabulated quadrupole moment Q (Stone, IAEA, INDC(NDS)-0833, 2021). A site's number counts its element's sites in the structure's order.", "Our tests had no ²H.", "The remaining notes are on the crystal's structure and ground state.", "The gap in r²SCAN is typically 20 to 30% too narrow, by our tests."], "values": {"sites": {"Ba": {"Vzz_1e21_V_per_m2": -0.81, "asymmetry": 0.0, "isotope": "137Ba", "quadrupole_coupling_size_MHz": 4.62, "highest_NQR_line_MHz": 2.31}, "Sr": {"Vzz_1e21_V_per_m2": 0.69, "asymmetry": 0.0, "isotope": "87Sr", "quadrupole_coupling_size_MHz": 5.09, "highest_NQR_line_MHz": 0.848}, "H": {"Vzz_1e21_V_per_m2": -0.012, "asymmetry": 0.26, "isotope": "2H", "quadrupole_coupling_size_MHz": 0.0009, "highest_NQR_line_MHz": 0.0007}, "Cl1": {"Vzz_1e21_V_per_m2": -2.07, "asymmetry": 0.0, "Vzz_axis": "along c (towards a neighbouring Ba)", "isotope": "35Cl", "quadrupole_coupling_size_MHz": 4.08, "highest_NQR_line_MHz": 2.04}, "Cl2": {"Vzz_1e21_V_per_m2": 0.107, "asymmetry": 0.0, "Vzz_axis": "along c (towards a neighbouring Sr)", "isotope": "35Cl", "quadrupole_coupling_size_MHz": 0.211, "highest_NQR_line_MHz": 0.105}}}, "structure": {"cell": {"a": 4.257, "c": 7.116}, "sites": [["Ba", "1a", 0, 0, 0], ["Sr", "1b", 0.5, 0.5, 0.4108], ["H", "2c", 0.5, 0, 0.2156], ["Cl", "1a", 0, 0, 0.546], ["Cl", "1b", 0.5, 0.5, 0.8445]], "relaxed_in": "r²SCAN", "starting_structure": "a calculated one from the Open Quantum Materials Database"}, "ground_state": {"method": "r²SCAN", "program": "dft", "energy_above_hull_meV_per_atom": 13, "magnetic_order": "none"}, "notes_on_the_results": {"notes": ["By Löwdin's projections, Cl1's p orbital along the axis of Vzz holds 1.83 electrons, and the two across it 1.82 each on average; Cl2's p orbital along the axis of Vzz holds 1.83 electrons, and the two across it 1.82 each on average. These counts move charge from anions to cations, so they compare only between sites with like neighbours, and to about 0.03 electron. In our tests an imbalance of under 0.2 electron followed the gradient poorly."]}, "run_times": {"this_property": ["r²SCAN single point with electric field gradients (6 atoms, 294 k-points): 9 s on 4 vCPUs (Intel Xeon).", "r²SCAN single point (6 atoms, 294 k-points): 11 s on 4 vCPUs (Intel Xeon).", "Together these used 80 vCPU-seconds."]}}